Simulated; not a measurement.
{"title": "A matched pair for the selective deposition of Mo: MoO₂Cl₂, with BuSH as the inhibitor, on Mo(110) and on fluorinated HfO₂", "precursor": "MoO₂Cl₂ [dichlorodioxomolybdenum]", "inhibitor": "BuSH [butanethiol]", "co-reactant": "H₂ [hydrogen]", "series": ["Selective deposition: MoO₂Cl₂ [dichlorodioxomolybdenum], after BuSH [butanethiol], on two surfaces. The first is bare Mo(110), and the second is each member in turn"], "method": "Plane-wave PAW DFT, on periodic slabs. Learned potentials quenched any glass and proposed the poses and paths, and r²SCAN+rVV10 refined the lowest, so it gives the structures, bond lengths and charges. The other functionals' energies are single points on those structures, with hybrids only where the slab has a gap. A lower pose or path may exist, and only a few sorts of first reaction were searched. On a layer those were up to three sorts at what is left of the surface, and one attack on the inhibitor.", "known_errors": "Such calculations failed our test of whether they predict a measured selectivity. A kinetic rule, which we fixed beforehand, turned their energies into a call of growth on one surface, on the other, or with no selectivity. It was right for 22 of 50 published cases (44%), where always saying “no selectivity” is right for 25. Of the 25 selective cases it got 6 and had 3 backwards, and it called 9 of the other 25 selective. Where all the functionals agreed it was right for 19 of 38. On 24 further cases it got 11, as does that same guess. This tests the slabs, the energies and that rule together, and says nothing of any one energy's accuracy. The simpler comparisons of rates that are given here weren't tested themselves, and neither they nor the methods' agreement should be read as a forecast of whether or where a film grows. Each surface is one small, ideal patch, which is taken to stay as it is. A rate is that of the most reactive site that was found, however scarce, so a face with few such sites can seem as reactive as one with many. Steps, grain boundaries, dirt, later reactions, the precursor's decomposition in the gas and the growth of nuclei are left out, so a ratio of first steps' rates isn't a film's selectivity. This method's transition states missed our check against measurements: r²SCAN+rVV10 put 18 of 19, mostly of small molecules on silicon and metals, lower against the gas than experiments do, and was off by 0.38 eV on average (76% of their mean size, or 3.7 decades in a rate at 250 °C), and rev-vdW-DF2 by 0.30 eV (59%). A second check judged r²SCAN+rVV10's mean errors by pass marks that we fixed beforehand. Its measurements are mostly of small molecules, and its desorptions mostly of weakly bound ones, near 200 K. The 55 free-energy barriers to desorption from metals were 22% off, mostly too high, which passes, but is no better than guessing one value for all (rev-vdW-DF2 was 30% off, mostly too low, and misses). Without Au and Ag r²SCAN+rVV10's error is 32%, which would miss. The 31 on bare oxides and graphite were 18% off, which passes (rev-vdW-DF2 was 29% off, and misses). The 20 prefactors of desorption were 1.5 decades off, mostly too high, which only just passes, but is no better than guessing one value for all. The 16 free-energy barriers to a first reaction on metals were 26% off, mostly too low, which misses (rev-vdW-DF2 was 26% off, mostly too low, and misses). The 14 free-energy barriers to a layer's decomposition on metals were 51% off, mostly too high, which misses, and is no better than guessing one value for all (rev-vdW-DF2 was 50% off, and misses). The worst was four times too high, in a perfect layer that left its fragments no free site, and 3 more layers gave no value. The 10 chances that a precursor reacts at a collision were 4.2 decades off, too high in 8, which misses, and is no better than guessing one value for all (rev-vdW-DF2 was 4.0 decades off, too high in 8, and misses). About half of those references are our estimates from the dose that saturates a face, whereas the calculation is for its best site. The 12 chances that H₂ or CH₄ reacts at a collision with a metal were 1.6 decades off, too high in 12, which passes (rev-vdW-DF2 was 1.0 decades off, too high in 10, and passes). The 43 full layers' densities were 27% off, which misses. On metals the outcome was right for 42 of 43 molecules that react on heating, and 18 of 27 that leave whole, which misses. Another 5 of its slowest cases hadn't ended. No rate was checked for a precursor of Mo, Ru or Hf, on a native oxide, or for any precursor on a layer. The fluorinated HfO₂ slab isn't in its lowest form. The values here count from the slab as it was prepared, unless they say otherwise.", "definitions": "Energies are electronic ones, in eV, with no zero-point term. A binding energy, a top and a reaction energy count from the surface and the molecule apart, and are negative where they lie lower. A reaction's top is its highest saddle, or what stands in for one, and its products may lie higher still. Its barrier is that top above the whole molecule's bound state, as it's given. No barrier was searched between that state and the gas or a path's start, so the desorption barrier is taken as the binding's size. A reaction's values are those of the site where its path was followed, and its product may lie lower at another. A table of the fastest reaction's rates takes each method's own fastest at each temperature. But on a layer each reaction's way in from the gas was followed too, and gives the top where it's the harder step. A layer's loss counts from the intact layer, with any co-reactant apart. It's that of one of the better-held molecules, so a weaker one may go sooner, and the last ones later. A method that has no value for it is given r²SCAN+rVV10's in the fates. Those and the uptakes are a freshly dosed layer's, before any co-reactant. A star marks what is bound to the surface, and ·H a molecule or ligand that has taken up a hydrogen.", "rates": {"about": "Rates are by transition-state theory, from each named method's energies on r²SCAN+rVV10's structures, with a value for each temperature. The spread is the range of the methods' logarithms. rev-vdW-DF2 and optB88-vdW are close kin, so their agreement shows little. Gases are ideal, with their translation, rigid rotation, symmetry number and spin. Calculated vibrations are r²SCAN+rVV10's harmonic ones, of the whole molecule and of the surface's light atoms that it engages. A small imaginary one counts as real, and any under 50 cm⁻¹ is raised to that. Vibrations from the clean face are r²SCAN+rVV10's harmonic ones for the same sort of state without the inhibitor, so they leave out any entropy that crowding takes. Estimated vibrations come from a rule of ours, which turns a gas's rigid motions into soft vibrations and is fitted to calculated ones, so their prefactors are only typical ones. On 919 calculated states, most of them outside that fit, it misses the free energy's thermal part by 12% on average (about 13-fold in a rate at 280 °C), and by far more with bulky ligands, so it's shifted to match a like calculated state where there is one. Every site is taken to cover 0.2 nm², to match the calculated one, to ignore its neighbours and to trap each molecule that strikes it while it's empty. Desorption follows from that by detailed balance. “At once” marks a constant over kT/h, about 10¹³ s⁻¹, where this theory fails and no spread is given. A reaction's rate is how fast an unreacted site is converted for good, if that were its only reaction. A product can fall back until its by-product leaves, or until a further step uses it up, which is assumed to take a second. Only the time that a site spends unreacted is counted, unless a reaction's note says otherwise, so a rate can exceed that step's. A reaction with no barrier, whose product lies below the bound molecule, is taken straight from the gas, with no wait as that molecule, so its rate is an upper limit. A layer's group that leaves as a molecule counts as lost only once it's in the gas. An H atom that splits off an arriving molecule on a metal is assumed not to return. The rate includes the wait for a molecule, so it can't exceed the collisions, and methods that all reach that limit may still differ on the barrier. Tunnelling, other conformers and a weakly bound molecule's free gliding are left out, so the spread isn't the whole error. These are single steps on an ideal face, and not rates of growth.", "celsius": [250, 400, 550], "pressures_Pa": {"precursor": 10, "inhibitor": 100, "co-reactant": 100}}, "surfaces": {"Mo(110)": {"is": "bare Mo(110)", "work_function_eV": {"r²SCAN+rVV10": 4.74}}, "fluorinated HfO₂": {"is": "amorphous HfO₂ with 6.7 F per nm²", "note": "This is one patch of 1.2 nm² of one glass, whose sites differ from each other and from other patches'.", "slab's_band_edges_from_the_vacuum_eV": {"r²SCAN+rVV10": {"highest_filled": -7.09, "lowest_empty": -2.74}, "HSE06-D3(BJ)": {"highest_filled": -7.78, "lowest_empty": -2.34}}}}, "precursor_on_the_clean_surfaces": {"Mo(110)": {"cell": "1.12 nm², 64 atoms before the gas, 3×3 k-points and 540 eV", "doubts": ["Some of these results are doubtful; see the notes after them."], "whole_molecule": {"held_by": "4 bonds between its Mo and the face's Mo, 4 bonds between its O and the face's Mo and 5 bonds between its Cl and the face's Mo", "shortest_distances_Å": {"its Mo to the face's Mo": 2.39, "its O to the face's Mo": 1.91, "its Cl to the face's Mo": 2.51}, "its_most_stretched_bond": "Mo–Cl, by 27%", "bader_charge_of_the_bound_molecule_e": -2.42, "binding_energy_eV": {"r²SCAN+rVV10": -5.06, "rev-vdW-DF2": -4.54, "optB88-vdW": -4.52, "spread": "0.54 eV (11%)"}, "vibrations": "calculated", "desorption": {"log10_prefactor_per_second_at_400_C": 17.6, "log10_rate_constant_per_second": {"r²SCAN+rVV10": [-30.1, -19.5, -12.7], "rev-vdW-DF2": [-25.1, -15.5, -9.5], "optB88-vdW": [-24.9, -15.4, -9.4], "spread": [5.2, 4.1, 3.3]}}}, "fastest_reaction_by_r²SCAN+rVV10_at_400_C": {"equation": "MoO₂Cl₂ → MoO₂Cl* + Cl*", "doubts": ["Some of these results are doubtful; see the notes after them."], "sort": "scission of its Mo–Cl bond", "bader_charge_of_the_gas's_atoms_at_its_end_e": -2.71, "reaction_energy_eV": {"r²SCAN+rVV10": -5.98, "rev-vdW-DF2": -5.35, "optB88-vdW": -5.3, "spread": "0.68 eV (11%)"}, "vibrations": "calculated", "notes_on_the_results": {"doubts": ["No barrier was found on the path to its product, so its rate is an upper limit.", "Its reaction energy is that of a lower form of the product, to which no way was calculated."]}}, "other_reactions": [{"equation": "MoO₂Cl₂ → MoOCl* + O* + Cl*, in which further bonds part too", "doubts": ["Some of these results are doubtful; see the notes after them."], "r²SCAN+rVV10": {"reaction_energy_eV": -6.15}, "notes_on_the_results": {"doubts": ["Another proposed path, which might be lower, came to nothing in DFT.", "One of its bonds parts where no saddle was located, so its saddle is that of another stage.", "Bonds other than its own changed too, and the energies include that."]}}], "notes_on_the_results": {"doubts": ["The bound molecule has a bond far longer than in the gas (Mo–Cl, by 27%), so it's only loosely called whole.", "The single point of the bound molecule has a force of 0.18 eV/Å, where the run that made its structure had 0.02. That run had no spin, and the single point has moments."]}}, "fluorinated HfO₂": {"cell": "1.19 nm², 97 atoms before the gas, 1×1 k-points and 570 eV", "doubts": ["Some of these results are doubtful; see the notes after them."], "whole_molecule": {"held_by": "1 bond between its O and the face's Hf and 1 bond between its Mo and the face's O", "shortest_distances_Å": {"its O to the face's Hf": 2.1, "its Mo to the face's O": 2.04}, "its_most_stretched_bond": "Mo–O, by 7%", "bader_charge_of_the_bound_molecule_e": -0.09, "binding_energy_eV": {"r²SCAN+rVV10": -1.5, "rev-vdW-DF2": -1.14, "optB88-vdW": -1.3, "HSE06-D3(BJ)": -1.76, "ωB97M-V": -1.37, "spread": "0.62 eV (41%)"}, "vibrations": "calculated", "desorption": {"log10_prefactor_per_second_at_400_C": 17.7, "log10_rate_constant_per_second": {"r²SCAN+rVV10": [4.6, 7.5, 9.3], "rev-vdW-DF2": [8.1, 10.3, 11.6], "optB88-vdW": [6.5, 9.0, 10.6], "HSE06-D3(BJ)": [2.0, 5.6, 7.7], "ωB97M-V": [5.9, 8.5, 10.2], "spread": [6.1, 4.7, 3.9]}}}, "fastest_reaction_by_r²SCAN+rVV10_at_400_C": {"equation": "MoO₂Cl₂ → MoO₂Cl* + Cl*, with one of the face's O pulled off it and onto the Mo in the product's settled form", "doubts": ["Some of these results are doubtful; see the notes after them."], "sort": "scission of its Mo–Cl bond", "lengths_at_its_top_Å": {"Mo–Cl, parting": 3.07, "Mo–O, forming": 1.86, "Cl–Hf, forming": 2.8}, "bader_charge_of_the_gas's_atoms_at_its_end_e": -0.7, "reaction_energy_eV": {"r²SCAN+rVV10": -1.95, "rev-vdW-DF2": -1.56, "optB88-vdW": -1.8, "HSE06-D3(BJ)": -2.12, "ωB97M-V": -2.03, "spread": "0.56 eV (29%)"}, "vibrations": "calculated", "log10_prefactor_per_second_at_400_C": 12.9, "notes_on_the_results": {"doubts": ["By r²SCAN+rVV10 at 400 °C its product mostly falls back, so its rate rests on the assumed further step, and would be higher if that is quicker.", "Its reaction energy is that of a lower form of the product, to which no way was calculated."]}}, "other_reactions": [{"equation": "F* + MoO₂Cl₂ → MoO₂FCl₂*, bound by one of its O in the place of that F", "r²SCAN+rVV10": {"reaction_energy_eV": -1.02}, "notes_on_the_results": {"doubts": ["At 400 °C its product mostly falls back.", "A path with a saddle 0.16 eV lower was passed over, for its poorer product or its other stages."]}}, {"equation": "MoO₂Cl₂ → MoO₂Cl* + Cl*", "r²SCAN+rVV10": {"reaction_energy_eV": -1.66}, "notes_on_the_results": {"doubts": ["At 400 °C its product mostly falls back."]}}], "notes_on_the_results": {"doubts": ["The face has rearranged under the bound molecule, in that 2 of its Hf–F and 1 of its Hf–O bonds parted. The binding includes that, and no barrier to it was searched for.", "D3's coefficients for Mo switch near these structures, by a step of about 0.11 eV for each such atom, so HSE06-D3(BJ)'s values are less sure."]}}}, "inhibitor_on_the_clean_surfaces": {"Mo(110)": {"cell": "1.12 nm², 64 atoms before the gas, 3×3 k-points and 510 eV", "whole_molecule": {"held_by": "2 bonds between its S and the face's Mo", "shortest_distances_Å": {"its S to the face's Mo": 2.42}, "bader_charge_of_the_bound_molecule_e": -0.24, "binding_energy_eV": {"r²SCAN+rVV10": -2.05, "rev-vdW-DF2": -1.85, "optB88-vdW": -1.84, "spread": "0.21 eV (10%)"}, "vibrations": "calculated", "desorption": {"log10_prefactor_per_second_at_400_C": 17.8, "log10_rate_constant_per_second": {"r²SCAN+rVV10": [-0.9, 3.3, 5.9], "rev-vdW-DF2": [1.0, 4.8, 7.1], "optB88-vdW": [1.1, 4.9, 7.2], "spread": [2.0, 1.6, 1.3]}}}, "fastest_reaction_by_r²SCAN+rVV10_at_400_C": {"equation": "BuSH → C₄H₉S* + H*", "sort": "a reaction in which its S–H bond parts", "lengths_at_its_top_Å": {"S–H, parting": 1.41}, "bader_charge_of_the_gas's_atoms_at_its_end_e": -1.1, "reaction_energy_eV": {"r²SCAN+rVV10": -3.77, "rev-vdW-DF2": -3.44}, "vibrations": "calculated and estimated", "log10_prefactor_per_second_at_400_C": 12.4}, "other_reactions": [{"equation": "BuSH → SBu* + H*, by S–H scission", "r²SCAN+rVV10": {"reaction_energy_eV": -3.78}}, {"equation": "BuSH → C₄H₉S* + H*, by C–H scission", "r²SCAN+rVV10": {"reaction_energy_eV": -2.39}}]}, "fluorinated HfO₂": {"cell": "1.19 nm², 97 atoms before the gas, 1×1 k-points and 570 eV", "doubts": ["Some of these results are doubtful; see the notes after them."], "whole_molecule": {"held_by": "1 bond between its S and the face's Hf", "shortest_distances_Å": {"its S to the face's Hf": 2.79}, "bader_charge_of_the_bound_molecule_e": 0.13, "binding_energy_eV": {"r²SCAN+rVV10": -1.41, "rev-vdW-DF2": -1.18, "optB88-vdW": -1.4, "HSE06-D3(BJ)": -1.51, "ωB97M-V": -1.39, "spread": "0.33 eV (23%)"}, "vibrations": "calculated", "desorption": {"log10_prefactor_per_second_at_400_C": 17.8, "log10_rate_constant_per_second": {"r²SCAN+rVV10": [5.7, 8.4, 10.1], "rev-vdW-DF2": [7.9, 10.1, 11.5], "optB88-vdW": [5.8, 8.5, 10.2], "HSE06-D3(BJ)": [4.7, 7.6, 9.5], "ωB97M-V": [5.9, 8.5, 10.2], "spread": [3.2, 2.5, 2.0]}}}, "fastest_reaction_by_r²SCAN+rVV10_at_400_C": {"equation": "F* + BuSH → SBu* + HF", "sort": "condensation of its S–H with the face's F", "lengths_at_its_top_Å": {"H–S, parting": 2.56, "H–F, forming": 0.94, "S–Hf, forming": 2.88}, "desorption_barrier_of_the_by_product_eV": {"r²SCAN+rVV10": 1.19, "rev-vdW-DF2": 1.07, "optB88-vdW": 1.14, "HSE06-D3(BJ)": 1.03, "ωB97M-V": 1.09, "spread": "0.16 eV (13%)"}, "vibrations": "calculated", "log10_prefactor_per_second_at_400_C": 12.8, "notes_on_the_results": {"doubts": ["Bonds other than its own changed too, and the energies include that."]}}, "other_reactions": [{"equation": "BuSH → SBu* + H*, by S–H scission", "r²SCAN+rVV10": {"reaction_energy_eV": -0.6}, "notes_on_the_results": {"doubts": ["At 400 °C its product mostly falls back."]}}], "notes_on_the_results": {"doubts": ["The face has rearranged under the bound molecule, in that 1 of its Hf–F bonds parted. The binding includes that, and no barrier to it was searched for."]}}}, "inhibitor_layers": {"Mo(110)": {"form": "a layer of C₄H₉S from BuSH, held by S–Mo bonds (BuSH → C₄H₉S* + ½ H₂)", "molecules_in_the_cell": 9, "molecules_per_nm2": 5.9, "height_Å": 7.8, "bonds_to_the_face": {"S–Mo": {"for_each_molecule": 3.0, "mean_Å": 2.52}}, "share_of_the_face_hidden_from_above": 1.0, "widest_opening_from_above_Å": 0.0, "widest_opening_with_one_missing_Å": 0.5, "energy_of_adding_the_first_eV": {"r²SCAN+rVV10": -3.02, "rev-vdW-DF2": -2.81, "optB88-vdW": -2.8, "spread": "0.22 eV (7%)"}, "loss_by_heat": {"equation": "C₄H₉S* → C₄H₉* + S*", "doubts": ["Some of these results are doubtful; see the notes after them."], "reaction_energy_eV": {"r²SCAN+rVV10": -0.21, "rev-vdW-DF2": -0.24, "optB88-vdW": -0.14, "spread": "0.10 eV (48%)"}, "vibrations": "calculated and estimated", "notes_on_the_results": {"doubts": ["By r²SCAN+rVV10 at 400 °C its product mostly falls back, so its rate of crossing is an upper limit on its decomposing by this path.", "In C₄H₉S* → C₄H₉* + S* nothing was followed to the gas. Its products were reached by no joined path, and may still lie far above their lowest places. So the molecule may decompose nearly as fast as it crosses that top.", "Its reaction energy is that of a lower form of the product, to which no way was calculated.", "The layer is crowded, in that its weakest molecule gains 0.7 eV less than a lone one in r²SCAN+rVV10. Any one molecule's loss can relieve that, so a fast loss may only thin the layer."]}}, "loss_by_H₂": {"equation": "C₄H₉S* + H₂ → BuSH + H*", "doubts": ["Some of these results are doubtful; see the notes after them."], "reaction_energy_with_the_by_product_in_the_gas_eV": {"r²SCAN+rVV10": 1.88, "rev-vdW-DF2": 1.78, "optB88-vdW": 2.0, "spread": "0.22 eV (12%)"}, "vibrations": "calculated", "log10_rate_per_molecule_per_second": {"r²SCAN+rVV10": [-10.2, -4.6, -2.1], "rev-vdW-DF2": [-7.8, -3.8, -1.6], "optB88-vdW": [-9.7, -5.4, -2.9], "spread": [2.4, 1.6, 1.3]}, "notes_on_the_results": {"doubts": ["Its saddle is that of one stage of the reaction, and wasn't joined to the reactants and the product, so a higher one may lie on the way.", "The saddle relaxes back to a split H₂, whose energy is known only in r²SCAN+rVV10. The other methods' rates shift that by their median difference in 35 like losses on this face.", "This is of H₂'s binding. No bound state of the whole molecule was found.", "The layer is crowded, in that its weakest molecule gains 0.7 eV less than a lone one in r²SCAN+rVV10. Any one molecule's loss can relieve that, so a fast loss may only thin the layer."]}}}, "fluorinated HfO₂": {"form": "a layer of C₄H₉S from BuSH, held by S–Hf bonds, in place of some of the face's F (BuSH + F* → C₄H₉S* + HF)", "doubts": ["Some of these results are doubtful; see the notes after them."], "molecules_in_the_cell": 5, "height_Å": 4.4, "bonds_to_the_face": {"S–Hf": {"for_each_molecule": 1.8, "mean_Å": 2.61}}, "share_of_the_face_hidden_from_above": 0.96, "widest_opening_from_above_Å": 1.1, "widest_opening_with_one_missing_Å": 3.6, "energy_of_adding_the_first_eV": {"r²SCAN+rVV10": 0.01, "rev-vdW-DF2": 0.11, "optB88-vdW": -0.01, "HSE06-D3(BJ)": -0.28, "ωB97M-V": 0.0, "spread": "0.39 eV"}, "loss_by_heat": {"equation": "C₄H₉S* → C₄H₈ + S* + H*", "doubts": ["Some of these results are doubtful; see the notes after them."], "reaction_energy_with_the_by_product_in_the_gas_eV": {"r²SCAN+rVV10": 1.72, "rev-vdW-DF2": 1.67, "optB88-vdW": 1.88, "HSE06-D3(BJ)": 1.85, "ωB97M-V": 1.86, "spread": "0.21 eV (12%)"}, "vibrations": "calculated", "notes_on_the_results": {"doubts": ["The layer is crowded, in that its weakest molecule gains 0.7 eV less than a lone one in r²SCAN+rVV10. Any one molecule's loss can relieve that, so a fast loss may only thin the layer."]}}, "notes_on_the_results": {"doubts": ["By r²SCAN+rVV10 this form wouldn't be taken up in 100 s at 100 Pa and then stay for a second, between 100 and 300 °C, so the layer may not form.", "At 200 °C, with the inhibitor at 100 Pa and what it gives off at 0.1 Pa, this layer's free energy is about 2.4 eV a cell above that of the clean face, by r²SCAN+rVV10 and a lone molecule's thermal terms. So it would fill only with more of the inhibitor, or less of that gas.", "Its first molecule's energy is +0.01 eV in r²SCAN+rVV10, where the separate calculation of its reactions on the clean face gave +0.52, at another site or in another pose or cell."]}}}, "precursor_on_a_full_layer": {"fluorinated HfO₂": {"note": "These take the layer as given, though r²SCAN+rVV10 doesn't show it to stay at 250 °C.", "cell": "1.19 nm², with 162 atoms in the slab and its layer, 1×1 k-points and a cutoff of 570 eV", "not_searched": ["The clean face's reaction F* + MoO₂Cl₂ → MoO₂FCl₂*, bound by one of its O in the place of that F wasn't searched here.", "The products of a reaction in which its Mo–Cl bond parts didn't keep their bonds as DFT relaxed them."], "whole_molecule": {"held_by": "bonding of its Mo to an inhibitor's S and bonding of its Cl to the face's Hf", "shortest_distances_Å": {"its Mo to an inhibitor's S": 2.53, "its Cl to the face's Hf": 2.77}, "height_of_its_Mo_above_the_undisturbed_layer's_highest_heavy_atom_Å": -2.1, "bader_charge_of_the_bound_molecule_e": -0.32, "binding_energy_eV": {"r²SCAN+rVV10": -0.98, "rev-vdW-DF2": -0.85, "optB88-vdW": -0.99, "HSE06-D3(BJ)": -1.19, "spread": "0.34 eV (35%)"}, "vibrations": "estimated", "desorption": {"log10_prefactor_per_second_at_400_C": 18.0, "log10_rate_constant_per_second": {"r²SCAN+rVV10": [9.3, 11.3, 12.5], "rev-vdW-DF2": [10.6, 12.3, "at once"], "optB88-vdW": [9.3, 11.2, 12.5], "HSE06-D3(BJ)": [7.3, 9.7, 11.2], "spread": [3.3, 2.6, null]}}}, "fastest_reaction_by_r²SCAN+rVV10_at_400_C": {"equation": "[C₄H₉S]* + MoO₂Cl₂ → Cl* + [C₄H₉S]MoO₂Cl, where the inhibitor's group is in square brackets", "doubts": ["Some of these results are doubtful; see the notes after them."], "sort": "an attack at the S that anchors the inhibitor, with a ligand going to the face's Hf", "lengths_at_its_top_Å": {"Mo–Cl, parting": 2.86, "Mo–S, forming": 2.61, "Cl–Hf, forming": 2.64}, "reaction_energy_with_the_by_product_in_the_gas_eV": {"r²SCAN+rVV10": 0.29, "rev-vdW-DF2": 0.23, "optB88-vdW": 0.52, "HSE06-D3(BJ)": 0.48, "spread": "0.29 eV (100%)"}, "desorption_barrier_of_the_by_product_eV": {"r²SCAN+rVV10": 1.13, "rev-vdW-DF2": 0.92, "optB88-vdW": 1.37, "HSE06-D3(BJ)": 1.51, "spread": "0.59 eV (52%)"}, "vibrations": "estimated", "log10_prefactor_per_second_at_400_C": 13.2, "notes_on_the_results": {"doubts": ["Its saddle is so flat that the precursor's and the reacting atoms' vibrations show no unstable mode, so it may be only a shoulder."]}}}}, "precursor_on_a_layer_with_one_molecule_missing": {"Mo(110)": {"note": "These take the layer as given, though r²SCAN+rVV10 doesn't show it to stay at 250 or 400 or 550 °C.", "cell": "1.54 nm², with 200 atoms in the slab and its layer, 2×2 k-points and a cutoff of 540 eV", "doubts": ["Some of these results are doubtful; see the notes after them."], "not_searched": ["The products of scission of its Mo–Cl bond didn't keep their bonds as DFT relaxed them."], "whole_molecule": {"held_by": "the charge that it has traded with the surface, with no bond or hydrogen bond, going by distances", "shortest_distances_Å": {"its Mo to an inhibitor's H": 3.21}, "height_of_its_Mo_above_the_undisturbed_layer's_highest_heavy_atom_Å": 1.0, "bader_charge_of_the_bound_molecule_e": -0.6, "binding_energy_eV": {"r²SCAN+rVV10": -1.08, "rev-vdW-DF2": -0.75, "optB88-vdW": -0.92, "spread": "0.33 eV (31%)"}, "vibrations": "estimated", "desorption": {"log10_prefactor_per_second_at_400_C": 16.4, "log10_rate_constant_per_second": {"r²SCAN+rVV10": [7.4, 9.4, 10.7], "rev-vdW-DF2": [10.6, 11.9, 12.7], "optB88-vdW": [8.9, 10.6, 11.6], "spread": [3.2, 2.5, 2.0]}}}, "notes_on_the_results": {"doubts": ["The whole precursor binds more strongly once it has entered between the inhibitors, which is listed as a reaction.", "The bound precursor is partly or wholly an ion, with no bond to the face or the layer. Such ions repel, so this binding holds only for about one to a cell, and doesn't show that they would fill the sites. No hybrid checked that transfer of charge, which semilocal functionals tend to overstate."]}}, "fluorinated HfO₂": {"note": "These take the layer as given, though r²SCAN+rVV10 doesn't show it to stay at 250 °C.", "cell": "1.19 nm², with 149 atoms in the slab and its layer, 1×1 k-points and a cutoff of 570 eV", "not_searched": ["The clean face's reaction F* + MoO₂Cl₂ → MoO₂FCl₂*, bound by one of its O in the place of that F wasn't searched here.", "The products of a reaction in which its Mo–Cl bond parts didn't keep their bonds as DFT relaxed them."], "whole_molecule": {"held_by": "bonding of its Mo to the face's F and bonding of its O to the face's Hf", "shortest_distances_Å": {"its O to the face's Hf": 2.49, "its Mo to the face's F": 2.17}, "height_of_its_Mo_above_the_undisturbed_layer's_highest_heavy_atom_Å": -2.7, "bader_charge_of_the_bound_molecule_e": -0.08, "binding_energy_eV": {"r²SCAN+rVV10": -1.13, "rev-vdW-DF2": -0.82, "optB88-vdW": -1.09, "HSE06-D3(BJ)": -1.12, "ωB97M-V": -1.09, "spread": "0.31 eV (27%)"}, "vibrations": "estimated", "desorption": {"log10_prefactor_per_second_at_400_C": 18.0, "log10_rate_constant_per_second": {"r²SCAN+rVV10": [7.9, 10.2, 11.6], "rev-vdW-DF2": [10.9, 12.5, "at once"], "optB88-vdW": [8.3, 10.5, 11.8], "HSE06-D3(BJ)": [8.0, 10.2, 11.6], "ωB97M-V": [8.3, 10.5, 11.9], "spread": [3.0, 2.3, null]}}}, "other_reactions": [{"equation": "MoO₂Cl₂ → MoO₂Cl* + Cl*", "doubts": ["Some of these results are doubtful; see the notes after them."], "r²SCAN+rVV10": {"reaction_energy_eV": -0.99}, "notes_on_the_results": {"doubts": ["At 400 °C its product mostly falls back.", "Its saddle wasn't followed down to the reactants and the products.", "Other bonds changed too, or an inhibitor was pushed up, and the energies include that."]}}]}}, "comparison": {"about": "These are calculated steps on ideal slabs, and no forecast of whether or where a film grows, even where the methods agree. A rule that we built on such steps called 22 of 50 published cases of selective deposition rightly (44%), where always saying “no selectivity” gets 25. What follows comes from the same states as the rates above. The precursor's uptake is how often an empty site gains it for at least a second. Where the bound molecule stays that long, every collision is assumed to count, less any that a calculated saddle before that state turns back. Otherwise it's the collisions times the chance of its likeliest reaction that leaves its central atom there. It has a range where a product can fall back or carry that atom off, or where the whole molecule, if it ignored its neighbours, would fill most sites but leaves within a second, as the further step that uses that state up takes a second or no time. Where r²SCAN+rVV10 has a by-product leave within that second, its calculated exit is the further step, and gives no range. By our own criterion the inhibitor stays where a lone molecule takes the layer's form within 100 s at 100 Pa, and then can't return to the gas within a second. A form that loses an H to a metal, or an acidic one to a bare metallic nitride's N or a metal's adsorbed O (whose hop to the metal is assumed), stays instead unless it's over 0.2 eV uphill in free energy, with that H adsorbed or gone as H₂ at 0.1 Pa, and always where we lack the H's energy. The layer is then taken to be complete, unless heat removes one of its molecules, or takes one over the top of a scission on a metal (other than a β hydrogen's), within a second, which may only thin it, and the precursor then has no rate. Nor has it where a form that wouldn't last crosses such a top, or loses one of two fragments other than H, sooner than it returns to the gas. Otherwise, where no form stays the surface is taken to be clean, though a few molecules may still break there, and where only another form does, whose layer wasn't calculated, the precursor has no rate. A layer is full by our own cut-off on what a further molecule gains, and a missing molecule's site is as it was before the inhibitor came. Further bonds, cross-links and reactions of a molecule's leftover ligands are left out, and only a few sorts of loss were searched. A form that has given off a by-product is assumed not to return, though on a hydroxylated oxide it might, by taking a neighbouring OH's proton.", "the_inhibitor's_fate": {"Mo(110)": {"r²SCAN+rVV10": ["thins or decomposes", "thins or decomposes", "thins or decomposes"], "rev-vdW-DF2": ["thins or decomposes", "thins or decomposes", "thins or decomposes"], "optB88-vdW": ["thins or decomposes", "thins or decomposes", "thins or decomposes"]}, "fluorinated HfO₂": {"r²SCAN+rVV10": ["has no known fate (its layer's energies and a lone molecule's disagree)", "stays only if its by-product can't return", "stays only if its by-product can't return"], "rev-vdW-DF2": ["doesn't stay by the paths that were found", "reacts too slowly to stay", "reacts too slowly to stay"], "optB88-vdW": ["doesn't stay by the paths that were found", "reacts too slowly to stay", "has no known fate (its layer's energies and a lone molecule's disagree)"], "HSE06-D3(BJ)": ["stays but may not fill its layer", "stays but may not fill its layer", "stays but may not fill its layer"], "ωB97M-V": ["has no known fate (its layer's energies and a lone molecule's disagree)", "stays only if its by-product can't return", "stays only if its by-product can't return"]}}, "log10_of_the_precursor's_uptake_on_Mo(110)_over_that_on_fluorinated HfO₂": {"without the inhibitor": {"r²SCAN+rVV10": [0.2, "0.0 to 3.5", "0.3 to 6.0"], "rev-vdW-DF2": ["0.9 to 3.4", "1.8 to 6.5", "2.3 to 8.4"], "optB88-vdW": ["0.0 to 1.1", "0.4 to 4.6", "1.0 to 6.9"], "spread": [3.2, 3.0, 2.4]}}, "at_400_C": {"without the inhibitor": "By r²SCAN+rVV10, on Mo(110) the precursor binds by 5.1 eV and stays, and is assumed to be taken up at every collision, which is an upper limit, as any barrier on its way in is left out. On Mo(110) its bound state already has a bond far longer than in the gas, and so is partly reacted. On fluorinated HfO₂ the precursor is taken up by reacting (MoO₂Cl₂ → MoO₂Cl* + Cl*, with one of the face's O pulled off it and onto the Mo in the product's settled form), at about 10^1 s⁻¹, or at about 10^4 s⁻¹ if that product, which can fall back, is used up at once. Its calculated uptake is left undecided between the two by r²SCAN+rVV10 and optB88-vdW, but at least tenfold faster on Mo(110) by rev-vdW-DF2. It's over 1 s⁻¹ on both by r²SCAN+rVV10."}}, "run_times": {"about": "Measured hours of all the calculations that this pair draws on, most of which other records share. A card is a GPU.", "programs": ["dft", "dft", "PET-MAD-S 1.6.0", "dft-python", "simple-dftd3 1.7"], "r²SCAN+rVV10": {"core_hours": 2200.03}, "rev-vdW-DF2": {"core_hours": 284.94}, "optB88-vdW": {"core_hours": 331.2}, "HSE06-D3(BJ)": {"core_hours": 222.12}, "ωB97M-V": {"core_hours": 642.57}, "searches, and other runs": {"core_hours": 922.73, "card_hours": 0.36}}}